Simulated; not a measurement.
{"formula": "Ir2NbGa", "space_group": "I4/mmm", "property": "plasma frequency and Fermi velocity", "method": {"name": "r²SCAN", "program": "The DFT code and BoltzTraP2 26.3.1", "known_error": "In our tests on 28 metals, its plasma frequencies missed the measured ones by 13% in the median and were mostly too high, most of all in the magnets Fe and FeSn, at 1.7 and 2.6 times the measured."}, "notes": ["BoltzTraP2 interpolated the bands from 725 irreducible k-points. The sums over the Fermi surface are at 300 K, without spin–orbit coupling. The plasma frequency is Drude's, unscreened. All electrons are taken to have one mean free path λ, which isn't calculated. Correlations that make electrons heavier are left out."], "values": {"plasma_frequency_eV": 3.4, "rms_fermi_velocity_1e5_m_per_s": 5.32, "resistivity_times_mean_free_path_1e-16_ohm_m2": 26.6, "lowest_plasma_frequency_eV": 2.4, "highest_plasma_frequency_eV": 4.81, "resistivity_times_mean_free_path_along_best_axis_1e-16_ohm_m2": 14.8, "resistivity_times_mean_free_path_along_worst_axis_1e-16_ohm_m2": 44.2}, "structure": {"cell": {"a": 4.018, "c": 7.442}, "sites": [["Ir", "4d", 0, 0.5, 0.25], ["Nb", "2a", 0, 0, 0], ["Ga", "2b", 0, 0, 0.5]], "relaxed_in": "r²SCAN", "starting_structure": "a calculated one from the Alexandria database"}, "ground_state": {"method": "r²SCAN", "program": "dft", "energy_above_hull_meV_per_atom": 21, "magnetic_order": "none"}, "notes_on_the_results": {"notes": ["The plasma frequency is 2.40 eV in the ab plane and 4.81 along c, with a root mean square of 3.40. On their own k-mesh, these sums have 0.23 states per eV and atom at the Fermi level.", "The resistivity times λ is 44.2 × 10⁻¹⁶ Ω m² in the ab plane and 14.8 along c, with a harmonic mean of 26.6."]}, "run_times": {"this_property": ["r²SCAN single point with band energies, 5 runs (4 atoms, 800 k-points): from 9 s (bands at 114 k-points) to 16 s (bands at 320 k-points) on 4 vCPUs (AMD EPYC), summing to 58 s.", "BoltzTraP2, band interpolation and Boltzmann transport, 3 runs (4 atoms, 5 bands): from 6 s (114 irreducible k-points) to 12 s (725 irreducible k-points) on 4 vCPUs (AMD EPYC), summing to 28 s.", "Together these used 5.7 vCPU-minutes."]}}